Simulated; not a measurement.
{"formula": "C30H28Cl2N4O2Pt", "space_group": "P-1", "property": "refractive index and optical absorption", "method": {"name": "r²SCAN+rVV10 by independent particles, moved to HSE06's gap, without excitons, local fields, phonons or spin–orbit coupling", "program": "dft", "known_error": "In our tests on three crystals of molecules or rare-gas atoms the refractive index was 6 to 9% too high, partly because their relaxed cells are denser than the measured ones."}, "notes": ["If p, d or f levels of Pt form a band edge, spin–orbit coupling mixes them, which can brighten a weak or forbidden transition, though not one that parity forbids, and can shrink the spread between polarisations.", "If this gap lies between the filled and the empty d levels of Pt, excitations within that shell can absorb light far below it.", "The onsets rest on HSE06's gap, which is too narrow in such crystals, and leave out excitons, which lower a real edge and so take back much of that error, or reverse it. In our two tests, that gap lay 0.3 and 0.4 eV above the measured edge of absorption.", "Coordinates of k are in the reciprocal axes of the conventional cell.", "The remaining notes are on the crystal's structure and ground state.", "In a crystal of molecules, the gap in r²SCAN+rVV10 was typically 35 to 45% narrower than by G₀W₀ in our tests.", "With spin–orbit coupling a gap in r²SCAN+rVV10 is usually too narrow, so it needn't be nearer the real one than the gap without."], "caution": "Some of these results are doubtful; see the notes after them.", "structure": {"cell": {"a": 8.742, "b": 8.989, "c": 10.055, "alpha": 64.59, "beta": 72.79, "gamma": 68.93}, "sites": [["N", "2i", 0.1693, 0.0075, 0.8151], ["N", "2i", 0.357, 0.1361, 0.6197], ["H", "2i", 0.0076, 0.8012, 0.6984], ["H", "2i", 0.0734, 0.7089, 0.9706], ["H", "2i", 0.114, 0.5967, 0.2852], ["H", "2i", 0.1307, 0.3925, 0.076], ["H", "2i", 0.1694, 0.2646, 0.7504], ["H", "2i", 0.2056, 0.0974, 0.4575], ["H", "2i", 0.2751, 0.5904, 0.6519], ["H", "2i", 0.3272, 0.4891, 0.445], ["H", "2i", 0.3746, 0.6538, 0.1711], ["H", "2i", 0.406, 0.2136, 1.0037], ["H", "2i", 0.3996, 0.8946, 0.3664], ["H", "2i", 0.4305, 0.3357, 0.2792], ["H", "2i", 0.4507, 0.285, 0.6674], ["H", "2i", 0.462, 0.0781, 0.8091], ["Pt", "1a", 0, 0, 0], ["C", "2i", 0.032, 0.7548, 0.6087], ["C", "2i", 0.058, 0.2421, 0.5975], ["C", "2i", 0.0879, 0.1862, 0.4802], ["C", "2i", 0.0922, 0.6422, 0.3752], ["C", "2i", 0.1819, 0.6379, 0.5817], ["C", "2i", 0.185, 0.1748, 0.6978], ["C", "2i", 0.1944, 0.6291, 0.9405], ["C", "2i", 0.2115, 0.5819, 0.465], ["C", "2i", 0.2264, 0.4525, 0.9986], ["C", "2i", 0.2875, 0.8907, 0.775], ["C", "2i", 0.3184, 0.7058, 0.8404], ["C", "2i", 0.3817, 0.3516, 0.958], ["C", "2i", 0.4747, 0.1497, 0.6882], ["C", "2i", 0.4743, 0.6038, 0.7988], ["C", "2i", 0.5052, 0.4273, 0.8583], ["O", "2i", 0.3944, 0.9518, 0.6517], ["Cl", "2i", 0.1982, 0.009, 0.1042]], "relaxed_in": "r²SCAN+rVV10", "starting_structure": "a measured one from the Crystallography Open Database"}, "values": {"refractive_index_at_long_wavelengths": 1.82, "electronic_permittivity": 3.3, "refractive_index_at_589_nm": 1.87, "refractive_index_at_589_nm_by_polarisation": {"at 16° from c": 1.78, "at 35° from a": 1.81, "at 50° from b": 2.01}, "birefringence_at_long_wavelengths": 0.194, "birefringence_at_589_nm": 0.231, "abbe_number": 20, "onset_of_direct_absorption_at_1_per_μm_eV": 3.62, "onset_above_band_gap_eV": 0.04, "onset_of_direct_absorption_at_10_per_μm_eV": 3.75, "direct_absorption_at_589_nm_per_μm": 0, "efficiency_of_an_ideal_solar_cell_0.5_μm_thick_by_direct_absorption_percent": 0.7}, "ground_state": {"method": "r²SCAN+rVV10", "program": "dft", "energy_above_hull_meV_per_atom": 260, "magnetic_order": "none"}, "notes_on_the_results": {"notes": ["Every transition is moved up by 1.01 eV, which makes the least direct gap 3.61 eV, as in HSE06. The band gap in HSE06 is 3.58 eV, and without phonons nothing is absorbed between the two.", "The transition across r²SCAN+rVV10's least direct gap, at the zone-boundary point k = (0.5, 0, 0.5), is weak: its Kane energy 2|p|²/m is 0.06 eV, as a mean over polarisations. The first transition at that point whose mean Kane energy is 1 eV or more lies 1.63 eV higher.", "Some polarisation reaches 1 per μm at 3.61 eV, and at 4.50 eV all of them do, a spread of 0.90 eV. The first polarisation lies at 29° from b and the last at 34° from c, 31° apart. In between, the strongest absorption falls back to 0.11 per μm, at 4.30 eV.", "Up to 11 eV, the mean ε₂, smoothed by 0.1 eV, has 7 peaks, of which the lowest in energy and the most prominent are 1.4 at 3.8 eV, 2.7 at 5.3 eV, 4.9 at 6.5 eV and 2.8 at 7.1 eV.", "Spin–orbit coupling, which is left out, narrows the least direct gap by 0.21 eV, and may move the onsets by as much."]}, "run_times": {"this_property": ["HSE06 single point with band energies (67 atoms, 18 k-points, bands at 7 k-points): 44 s on 32 vCPUs (Intel Xeon).", "r²SCAN+rVV10 single point with independent-particle optics (67 atoms, 36 k-points, 271 bands, k·p interpolation between the k-points): 75 s on 16 vCPUs (Intel Xeon).", "r²SCAN+rVV10 single point with independent-particle optics (67 atoms, 36 k-points, 1 k-point for the optics, 98 empty bands): 43 s on 16 vCPUs (Intel Xeon).", "Together these used 55 vCPU-minutes."]}}